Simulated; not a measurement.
{"formula": "Sn2(SO4)3", "space_group": "P-1", "property": "point defect", "of": {"defect": "Cl on O's site", "site": ["O", "2i", 0.3208, 0.3906, 0.8582]}, "method": {"name": "r²SCAN+rVV10 supercell at one k-point, searched from several starting structures in PBEsol, corrected for its size, and set against HSE06's band edges", "program": "VASP 6.6.1, with our DFT code for the band edges and the permittivity, and pydefect 0.10.1 for the correction"}, "notes": ["The remaining notes are on the crystal's structure and ground state.", "The gap in r²SCAN+rVV10 is typically 20 to 30% too narrow, by our tests."], "caution": "Some of these results are doubtful; see the notes after them.", "structure": {"cell": {"a": 4.828, "b": 8.041, "c": 12.093, "alpha": 88.97, "beta": 86.57, "gamma": 73.51}, "sites": [["Sn", "1a", 0, 0, 0], ["Sn", "1b", 0, 0, 0.5], ["Sn", "2i", 0.2069, 0.4897, 0.2432], ["S", "2i", 0.1391, 0.8409, 0.7505], ["S", "2i", 0.3719, 0.289, 0.513], ["S", "2i", 0.3667, 0.2824, 0.9563], ["O", "2i", 0.0395, 0.6986, 0.7107], ["O", "2i", 0.0642, 0.0672, 0.157], ["O", "2i", 0.1186, 0.9751, 0.6612], ["O", "2i", 0.1901, 0.3638, 0.6081], ["O", "2i", 0.2048, 0.3621, 0.0552], ["O", "2i", 0.2842, 0.1395, 0.4661], ["O", "2i", 0.2966, 0.114, 0.9317], ["O", "2i", 0.3105, 0.7709, 0.0259], ["O", "2i", 0.3234, 0.7882, 0.4485], ["O", "2i", 0.3208, 0.3906, 0.8582], ["O", "2i", 0.3857, 0.4062, 0.4214], ["O", "2i", 0.4337, 0.7841, 0.7851]], "relaxed_in": "r²SCAN+rVV10", "starting_structure": "a calculated one from the Open Quantum Materials Database"}, "values": {"host_band_gap_eV": 4.62, "stable_charges": [1, -1], "transition_levels": [{"charges": "+1/-1", "above_valence_band_eV": 2.37, "below_conduction_band_eV": 2.25}], "formation_energy_with_fermi_level_at_valence_band_top_eV": {"+1": -0.19, "0": 2.42, "-1": 4.54}, "formation_energy_with_fermi_level_in_mid_gap_eV": 2.12, "growth_for_these_energies": {"favours_the_defect": "most", "chemical_potentials_from_elements_at_0_K_eV": {"Cl": -1.2, "O": -1.78}, "in_equilibrium_with": ["the phases into which the crystal would decompose, in its place", "Cl₂ gas at 1000 K and 1 bar", "elemental S", "solid SnO₂ from the Materials Project", "solid Sn(SO₄)₂ from the Materials Project"]}, "capture_of_a_carrier": {"charge_before": 0, "captures": "electron", "zero_phonon_line_eV": 2.5, "relaxation_energy_eV": 1.49, "mean_phonon_energy_meV": 56, "huang_rhys_factor": null, "classical_barrier_to_nonradiative_capture_eV": 0.17, "emission_peak_if_radiative_eV": 1.0, "emission_width_at_300_K_eV": 0.76}}, "ground_state": {"method": "r²SCAN+rVV10", "program": "our DFT code", "energy_above_hull_meV_per_atom": 5, "magnetic_order": "none"}, "notes_on_the_results": {"notes": ["Charges from +1 to −1 were calculated, in a supercell of 102 atoms whose images lie 10.5 Å apart. There, at one mean-value k-point, away from Γ, VASP relaxed 13 defect structures with PBEsol, and then, with r²SCAN+rVV10, the best at each charge that the defect held. A relaxation stops, often at its first step in the second functional, once it is predicted to gain under 4 meV more in the first or 8 meV in the second, and that gain is counted. One that runs out of steps may have up to 50 meV left. The size correction (after Kumagai and Oba) uses a static permittivity of 7 to 23 by axis. Of three sites it is on the one that is lowest at a charge of +1, by 0.53 and 0.99 eV in PBEsol. Its other charges were started only there, and on another site its levels may differ. Of the twelve sites that O has, only three were calculated.", "Aligned by the mean electrostatic potential, HSE06's valence-band top lies 0.52 eV below r²SCAN+rVV10's, and its conduction-band bottom 0.38 eV above r²SCAN+rVV10's, whose gap is 3.72 eV with the supercell's settings. These values leave out spin–orbit coupling, which hardly changes the ground state's gap. Unless it is said below, a deep level stays put while those edges move, so its depth changes by that edge's shift.", "The level (+1/−1) takes more than one electron at once (negative U), and there the charge 0 lies 0.24 eV higher.", "At a charge of +1, it has 1 S at 2.01 Å, where O had 1 S at 1.45 Å, and lies 0.8 Å off the site. At a charge of −1, it has 2 Sn at 2.69 Å, 5 O at 2.76 to 3.24 Å and 1 S at 2.78 Å, where O had 1 S at 1.45 Å, 3 O at 2.40 to 3.06 Å and 1 Sn at 2.80 Å, and lies 1.4 Å off the site.", "These energies put the crystal 5 meV per atom above its competing phases of other formulas, which is within the functional's error, so it is taken as level with them, which narrows the chemical potentials' range or fixes them.", "At a charge of 0 the defect can capture an electron from the conduction-band bottom, which frees 2.50 eV. The atoms then move, by 9.9 amu^½ Å in mass-weighted distance, and give 1.49 eV to phonons, so the emission peaks at 1.00 eV. Of that relaxation, 0.37 eV is the correction for the cell's size, mostly for the ions' polarisation beyond it. The motion and its forces are only those within the cell. By the forces that set off that motion, the phonons' mean energy is 56 meV, and so the Huang–Rhys factor is 27. That makes the band 0.68 eV wide at half its height in the cold, and 0.76 eV at 300 K. The two states' parabolas cross 0.17 eV up, which is the classical barrier to capture without light. Any error in HSE06's gap passes into these energies. This capture is at the level (0/−1), 2.12 eV above the valence-band top and 2.50 eV below the conduction-band bottom. That isn't among the levels above, since the state at a charge of 0 misses being stable by 0.24 eV where it comes nearest. In that state, with one unpaired electron and 69% of the atoms' spin on one Sn and one Cl, it has 1 Sn at 2.37 Å and 1 O at 2.75 Å, where O had 1 S at 1.45 Å (of which 1 S is now 2.96 Å away), and lies 2.0 Å off the site. Stiff modes rule the phonons' mean energy, and far softer ones the atoms' motion, so that Huang–Rhys factor can't be trusted. The electron is taken from its band's edge, though by this method it first traps itself in this crystal, by 1.64 eV, which would lower the zero-phonon line by as much. In our tests in GaN, this method's emission peaks were 0.15 to 0.9 eV too low.", "Cl₂ and O₂ are taken as no richer than at 1000 K and 1 bar, and all else is at 0 K. With the Fermi level less than 0.19 eV above the valence-band top, or less than 0.08 eV below the conduction-band bottom, its energy is below zero, so it would form until it had pushed the Fermi level back.", "Only the nearest neighbours are listed, so longer bonds may be left out. HSE06 often makes so wide a gap too narrow, by a few tenths of an eV or, in the widest, by over 2 eV, so levels may lie further from one edge or both than is given, and one just inside the true gap may be missed. The edges' error also passes into the formation energies of charged states, and of those with a shallow or localised carrier."], "on_the_method": {"known_error": "Twenty donors' levels were 0.15 eV from measured ones on average, but the seven deeper than 0.1 eV were 0.4 off and the worst 1.4; formation energies were 0.5 eV off for Schottky and Frenkel pairs, nearly all in halides, and a like calculation of neutral oxygen vacancies was 0.8 eV off."}}, "run_times": {"this_property": ["Our DFT code, r²SCAN single point, 2 runs (34 atoms): 9 s (24 k-points) and 26 s (96 k-points) on 16 vCPUs (AMD EPYC).", "Our DFT code, r²SCAN single point with band energies, 4 runs (34 atoms): from 18 s (48 k-points, bands at 4 k-points) to 66 s (24 k-points, bands at 74 k-points) on 16 vCPUs (AMD EPYC), summing to 2.2 min.", "Our DFT code, HSE06 single point with band energies (34 atoms, 16 k-points, bands at 5 k-points): 4.7 min on 16 vCPUs (AMD EPYC).", "Our DFT code, r²SCAN DFPT Γ-point phonons, permittivity and Born charges with their ground state (34 atoms, 24 k-points, further k-points of its own for the field's response): 2.3 min on 16 vCPUs (AMD EPYC).", "pydefect, finite-size charge corrections, 14 runs: 2 to 4 s each on 4 vCPUs, summing to 44 s.", "Its runs, timed or not, include those on the perfect crystal, and any on an element, but not those behind its hull of competing phases."]}}